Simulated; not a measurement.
{"formula": "Y2Ir2Ag", "space_group": "Immm", "property": "Mössbauer parameters", "of": {"nucleus": "193Ir"}, "method": {"name": "r²SCAN", "program": "dft", "known_error": "These runs use's own PAW data, which differ from the ground state's."}, "notes": ["Spin–orbit coupling is left out, which can move the gradients at and beside Ir. In our tests it moved some heavy elements' by next to nothing, and Bi's in Bi₂Se₃ by over half.", "Where the asymmetry is near 1, the signs and Vzz's axis say little."], "values": {"sites": {"Ir": {"isomer_shift_mm_per_s": 1.74, "quadrupole_splitting_mm_per_s": 3.58, "Vzz_1e21_V_per_m2": 20.6, "asymmetry": 0.9, "Vzz_axis": "along c"}}}, "structure": {"cell": {"a": 4.428, "b": 5.823, "c": 8.043}, "sites": [["Y", "4i", 0, 0, 0.2902], ["Ir", "4g", 0, 0.286, 0], ["Ag", "2b", 0, 0.5, 0.5]], "relaxed_in": "r²SCAN", "starting_structure": "a calculated one from the Alexandria database"}, "ground_state": {"method": "r²SCAN", "program": "dft", "energy_above_hull_meV_per_atom": 26, "magnetic_order": "none"}, "notes_on_the_results": {"notes": ["The parameters are for atoms at rest. Velocities are for the γ ray of 73 keV. The splitting has the sign of eQVzz, for the ground level's tabulated quadrupole moment Q of +751 mb (Stone, IAEA, INDC(NDS)-0833, 2021).", "By Löwdin's projections in the DFT code, Ir's d orbitals hold 8.18 electrons, and dxy + dx²−y² − (dxz + dyz)/2 − dz² is −0.20, with z along the axis of Vzz. These counts move charge from anions to cations, so they compare only between sites with like neighbours, and to about 0.03 electron. A positive imbalance makes Vzz more positive, but uneven p orbitals, which aren't counted, often outweigh it.", "The isomer shift is against Ir metal, from the density at the nucleus by a straight line that is fitted to the measured shifts of 7 sites. So few sites make the known error itself unsure, and five of them are complex ions, which we calculated in salts of our own choice."]}, "run_times": {"this_property": ["r²SCAN single point with electric field gradients (5 atoms, 4,000 k-points): 4.1 min on 4 vCPUs (Intel Xeon).", "r²SCAN single point with electric field gradients on a coarser k-mesh as a check (5 atoms, 1,944 k-points): 23 s on 4 vCPUs (Intel Xeon).", "r²SCAN single point (5 atoms, 864 k-points): 17 s on 4 vCPUs (AMD EPYC).", "Together these used 19 vCPU-minutes."]}}